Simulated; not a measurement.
{"step": "Mo((CH3)3CN)2(N(CH3)2)* → Mo((CH3)3CN)(N(CH3)2)* + (CH3)3CN*", "face": "Mo(111)", "about": "Part of a network of reactions for the thermal atomic layer deposition of Mo on itself. The slab was cut from the crystal at rev-vdW-DF2's lattice (a = 3.149 Å), and is 9.7 Å thick, with its lowest 50% of atoms held. In rev-vdW-DF2 its surface energy is 8% above that of the lowest face that was tried, (110). In rev-vdW-DF2's tests of this slab with Cl, CO and an adatom, a finer k-mesh than the energies' moved an energy of adsorption by up to 0.03 eV (1.5%), a wider cell (where the site was the same) by 0.010 eV (0.6%), and more held layers by 0.06 eV (3.7%), where the percentages are of those energies' mean size.", "method": "Plane-wave PAW DFT in our DFT code. rev-vdW-DF2 made the structures and vibrations, from starts that learned potentials proposed, and r²SCAN+rVV10, optB88-vdW and RPBE are single points on those structures. optB88-vdW is close kin to rev-vdW-DF2, so their agreement shows little, and RPBE has no dispersion, so it binds large fragments too weakly. A star marks what is adsorbed. Each fragment is alone in its cell on a clean face, where a film that grows is crowded and rough. Energies are electronic, with no zero-point energy unless they say so. The slab is Mo108, with its lowest 54 atoms held, in a cell of 1.55 nm² by 27.5 Å, with a dipole correction. Its k-mesh is 2×2 shifted for structures and 2×2 shifted for energies, which are extrapolated from a Gaussian smearing of 0.2 eV. Each energy had a search for lower electronic states. rev-vdW-DF2's also tested for a magnet, and the other methods have spin only where it found one. Wavenumbers are with the slab held still, so by the reduced mass the stretch of a bond to one of its atoms is too low, by up to about half where that atom is much the lighter. Reactants and products are each at their lowest found, and apart, from runs that aren't among those timed here. Atoms count as bonded within 1.22 times the sum of their covalent radii plus 0.1 Å, and hollows of different stacking aren't told apart.", "search": "The learned potential PET-MAD began 18 scans and 40 guesses with the bonds half made, and refined the lowest, which it also tried at 24 other places. Another learned potential climbed from 32 copies of the lowest tops. DFT tried 3 of the lowest paths, and a lower one may exist. Moves between sites and conformers are taken to be faster than the step. One calculator jumped between all these structures, which is the likely cause of any warning on its trajectory's energy.", "known_errors": ["Against 15 barriers of small molecules on Ru, Rh, Ir and NiAl, derived from measurements (three are those of functionals that match molecular beams, one of them RPBE), the mean absolute error was 0.41 eV (46% of the mean size) in rev-vdW-DF2, 0.50 (55%) in r²SCAN+rVV10, 0.35 (39%) in optB88-vdW and 0.16 (18%) in RPBE. On average rev-vdW-DF2 put the 7 from the gas 0.56 eV (77%) too low, the 5 splittings on the surface 0.29 eV (31%) too low and the 3 recombinations 0.28 eV (22%) too high. In rev-vdW-DF2, 29 differences between them of over 0.2 eV (0.87 on average) were 58% off, and 86% had the right sign. So rev-vdW-DF2 missed our pass mark (0.2 eV and 25%, with differences under 50% off and 85% right in sign). RPBE met it. Trends between faces are barely tested. No measured case had a halogen, a precursor or a large ligand, or was on Mo or a silicide.", "In all 26 whole reactions that were checked against tabulated enthalpies (of metal halides, carbonyls and RuO₄), all four methods put the way from the gaseous precursor to the film too far uphill, by a mean 1.6 to 1.9 eV a molecule (47% to 57% of the mean size). Their spread doesn't show this error, and how it's shared among the steps is unknown.", "A random 162 steps were searched again on PET-MAD alone, about three times as hard and from another seed. In rev-vdW-DF2 its top was over 0.1 eV lower (about 14% of a typical barrier) in 24, and that much higher in 11. Only 10 of the lower ones were converged saddles that lead to the products, and those were at most 0.5 eV lower.", "As a test of the program alone, VASP made r²SCAN+rVV10 single points on the same structures for 1099 steps of smaller fragments without spin. Its barriers differed from our DFT code's by a mean 0.004 eV (0.6% of their mean size), and by at most 0.03."], "outcome": "The top is a saddle that was converged on DFT's forces, with a negative curvature along its mode. DFT relaxations from its two sides gave the structures before and after it. Those could stop at 0.05 eV/Å, so either may be a shelf and no true minimum.", "top_above_the_reactants_eV": {"rev-vdW-DF2": 0.32, "r²SCAN+rVV10": 0.35, "optB88-vdW": 0.3, "RPBE": 0.2, "range": "0.15 eV, 51% of their mean size (0.05 eV without RPBE)"}, "reaction_energy_eV": {"rev-vdW-DF2": -0.59, "r²SCAN+rVV10": -0.7, "optB88-vdW": -0.43, "RPBE": -0.41, "range": "0.29 eV, 54% of their mean size (0.27 eV without RPBE)", "signs": "agree"}, "rates": {"about": "By transition-state theory, at kT/h over the highest in free energy of the top and the two sides, with no tunnelling, diffusion or count of equivalent paths. Where two fragments meet, a constant is per site, and is to be multiplied by both coverages. The adsorbate's atoms vibrate harmonically on a rigid slab, with imaginary modes and those under 50 cm⁻¹ raised to that, which understates the entropy of what is loosely bound.", "°C": [200, 300, 400], "forward": {"rev-vdW-DF2_zero_point_change_to_the_top_eV": -0.02, "rev-vdW-DF2_prefactor_over_the_top_at_300_°C_per_s": "5.8e+12", "log10_rate_constant_per_s": {"rev-vdW-DF2": [9.6, 10.2, 10.6], "r²SCAN+rVV10": [9.3, 9.9, 10.3], "optB88-vdW": [9.8, 10.3, 10.7], "RPBE": [10.9, 11.2, 11.5], "range": [1.6, 1.3, 1.2], "range_without_RPBE": [0.5, 0.4, 0.4]}}, "backward": {"rev-vdW-DF2_zero_point_change_to_the_top_eV": 0.05, "rev-vdW-DF2_prefactor_over_the_top_at_300_°C_per_s": "1.7e+12", "log10_rate_constant_per_s": {"rev-vdW-DF2": [2.1, 3.8, 5.1], "r²SCAN+rVV10": [0.5, 2.5, 4.0], "optB88-vdW": [3.9, 5.3, 6.4], "RPBE": [5.2, 6.4, 7.3], "range": [4.7, 3.9, 3.3], "range_without_RPBE": [3.4, 2.8, 2.4]}}}, "in_rev-vdW-DF2": {"apart": {"Mo((CH3)3CN)2(N(CH3)2)*": "Mo to 7 Mo; N to 2 Mo; N to 1 Mo (×2)", "Mo((CH3)3CN)(N(CH3)2)*": "Mo to 7 Mo; C to 1 Mo; N to 2 Mo; N to 1 Mo", "(CH3)3CN*": "N to 4 Mo"}, "along_the_path": {"before": {"eV_against_the_top_on_the_structures_mesh": -0.31, "parting_Mo1–N15_Å": 2.01, "bonded": "Mo to 7 Mo; N to 1 Mo (×2); N to 2 Mo"}, "top": {"eV_against_the_top_on_the_structures_mesh": 0.0, "parting_Mo1–N15_Å": 2.62, "bonded": "Mo to 7 Mo; N to 1 Mo (×2); N to 2 Mo"}, "after": {"eV_against_the_top_on_the_structures_mesh": -1.0, "parting_Mo1–N15_Å": 4.2, "bonded": "Mo to 7 Mo; N to 2 Mo (×2); N to 1 Mo"}}, "at_the_top": {"bonds_to_the_slab_Å": {"Mo1–Mo(s)": [2.55, 2.62, 2.87, 2.88, 3.01, 3.11, 3.28], "N15–Mo(s)": [1.83], "N29–Mo(s)": [2.07, 2.17], "N34–Mo(s)": [2.16]}, "own_bonds_Å": {"C2–C6": 1.54, "C6–C7": 1.54, "C6–C11": 1.54, "Mo1–N15": 2.62, "C6–N15": 1.47, "C16–C20": 1.53, "C20–C21": 1.54, "C20–C25": 1.53, "Mo1–N29": 2.06, "C20–N29": 1.5, "Mo1–N34": 2.15, "C30–N34": 1.48, "N34–C35": 1.47}, "bader_charge_e": -1.45, "bader_charges_e": {"Mo1": 0.79, "C2": 0.03, "C6": 0.37, "C7": 0.02, "C11": 0.02, "N15": -1.09, "C16": -0.01, "C20": 0.34, "C21": 0.01, "C25": 0.01, "N29": -1.21, "C30": 0.28, "N34": -1.12, "C35": 0.3}, "work_function_eV": {"clean": 4.27, "with_it": 3.57}, "d_band_centre_of_the_bonded_atoms_when_clean_eV": -0.17, "largest_move_of_a_slab_atom_Å": 0.31, "wavenumbers_cm-1": "114i 53 67 79 81 93 109 116 121 138 148 167 180 186 189 214 220 229 236 243 250 254 259 278 286 290 295 316 350 366 379 387 410 442 472 479 485 516 544 562 765 779 882 884 889 892 896 899 922 926 994 995 1000 1004 1010 1013 1060 1094 1113 1142 1151 1175 1186 1188 1192 1203 1323 1328 1332 1334 1359 1360 1373 1387 1395 1401 1407 1410 1413 1420 1423 1424 1426 1427 1437 1439 1439 1443 1449 1463 2784 2881 2884 2885 2910 2922 2922 2930 2938 2947 2951 2960 2979 2980 2985 2987 2991 2996 2998 3009 3013 3025 3033 3051", "structure_Å": "Mo1 0.00 0.00 1.11; C2 -0.35 -2.34 4.62; H3 -0.70 -2.90 5.49; H4 0.73 -2.15 4.74; H5 -0.88 -1.38 4.60; C6 -0.62 -3.14 3.34; C7 0.21 -4.44 3.38; H8 1.28 -4.23 3.40; H9 -0.05 -5.03 4.28; H10 -0.01 -5.05 2.49; C11 -2.12 -3.53 3.28; H12 -2.37 -4.17 4.14; H13 -2.76 -2.64 3.31; H14 -2.33 -4.08 2.35; N15 -0.27 -2.40 2.12; C16 4.05 0.51 2.69; H17 4.52 0.40 3.68; H18 3.92 1.59 2.49; H19 4.74 0.11 1.92; C20 2.72 -0.24 2.66; C21 1.80 0.38 3.73; H22 0.81 -0.09 3.72; H23 2.22 0.26 4.74; H24 1.69 1.46 3.53; C25 2.97 -1.72 2.95; H26 2.07 -2.32 2.77; H27 3.33 -1.87 3.98; H28 3.77 -2.11 2.29; N29 2.05 -0.08 1.33; C30 -1.35 2.03 2.97; H31 -0.55 2.62 2.52; H32 -2.24 2.68 3.11; H33 -1.03 1.68 3.97; N34 -1.69 0.87 2.11; C35 -2.74 0.08 2.79; H36 -3.66 0.68 2.90; H37 -2.97 -0.81 2.19; H38 -2.40 -0.23 3.79; Mo(s) -0.02 0.18 -1.51; Mo(s) -2.26 -1.10 -0.73; Mo(s) 2.24 -1.10 -0.57; Mo(s) -0.02 2.76 -0.67; Mo(s) 2.20 1.55 0.07; Mo(s) -0.12 -2.42 0.29; Mo(s) -2.25 1.49 0.12"}}, "notes": ["Whatever has over nine atoms other than H is in a wider cell than the rest. Each energy is taken against its own cell's clean slab."], "run_times": ["a search for a fragment's poses with the learned potential PET-MAD (146 atoms): 1,056 s on 16 vCPUs (Intel Xeon).", "a search for a step's saddles with the learned potential PET-MAD (146 atoms): 777 s on 16 vCPUs (Intel Xeon).", "rev-vdW-DF2 search for a saddle and its ends in our DFT code, with the learned potential PET-MAD choosing the steps (146 atoms): 2,318 s on 16 vCPUs (AMD EPYC).", "rev-vdW-DF2 relaxation of a slab in our DFT code (108 atoms): 110 s on 16 vCPUs (AMD EPYC).", "rev-vdW-DF2 single point on a slab in our DFT code, with a search for lower electronic states, 3 runs (108 to 146 atoms): 54 to 2,339 s each on 16 vCPUs (AMD EPYC, Intel Xeon).", "r²SCAN+rVV10 single point on a slab in our DFT code, with a search for lower electronic states, 2 runs (108 to 146 atoms): 330 to 335 s each on 16 vCPUs (AMD EPYC, Intel Xeon).", "optB88-vdW single point on a slab in our DFT code, with a search for lower electronic states, 2 runs (108 to 146 atoms): 64 to 118 s each on 16 vCPUs (AMD EPYC, Intel Xeon).", "RPBE single point on a slab in our DFT code, with a search for lower electronic states, 2 runs (108 to 146 atoms): 70 to 81 s each on 16 vCPUs (AMD EPYC, Intel Xeon).", "searches for saddles and their ends with a learned potential, and not DFT (146 atoms): 31 s on one shared H100.", "rev-vdW-DF2 force constants of an adsorbate by finite differences in our DFT code, 7 runs (146 atoms): 1,388 to 4,096 s each on 16 vCPUs (AMD EPYC, Intel Xeon)."]}